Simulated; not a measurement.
{"formula": "Co3Se4", "space_group": "C2/m", "property": "band gap", "method": {"name": "HSE06, without phonons or spin–orbit coupling", "program": "dft", "known_error": "In our tests on 44 magnetic insulators of 3d metals, HSE06 missed the measured gap, mostly an edge of absorption, by 0.7 eV on average, and was usually too wide."}, "notes": ["Whether the gap is direct is judged in the zone of the magnetic cell, which is twice as large as the crystal's primitive cell and folds its bands.", "HSE06 can open a false gap in a magnetic chalcogenide, pnictide or intermetallic compound of V, Cr, Fe, Co or Ni that is really a metal, or make a real gap far too wide: in one of our tests three times the measured one.", "The remaining notes are on the crystal's structure and ground state.", "A real form can lie above another if it is made at high pressure or temperature. DFT can also misrank two forms, as r²SCAN puts rutile above anatase, and hcp Co above bcc.", "r²SCAN can give a metal moments that are too large, or that the real one lacks, and can choose the wrong order."], "caution": "The crystal's structure or ground state is in some doubt; see the notes after the results.", "structure": {"cell": {"a": 12.323, "b": 3.57, "c": 6.181, "beta": 119.66}, "sites": [["Co", "2a", 0, 0, 0], ["Co", "4i", 0.2544, 0, 0.2438], ["Se", "4i", 0.1337, 0, 0.8035], ["Se", "4i", 0.3633, 0, 0.6968]], "relaxed_in": "r²SCAN", "starting_structure": "a measured one from the Crystallography Open Database"}, "values": {"band_gap_eV": 0.16, "gap_type": "indirect", "least_direct_gap_eV": 0.4}, "ground_state": {"method": "r²SCAN", "program": "dft", "energy_above_hull_meV_per_atom": 36, "band_gap_eV": 0.0, "magnetic_order": "antiferromagnetic"}, "notes_on_the_results": {"notes": ["The remaining notes are on the crystal's structure and ground state.", "The crystal lies 36 meV per atom above another structure of this formula, one from the Materials Project in space group Fd-3m.", "The ground state's bands, in r²SCAN, touch or overlap only slightly, and that functional can close a real gap."]}, "run_times": {"this_property": ["HSE06 single point with band energies, 2 runs (14 atoms, 80 k-points, spin-polarised): 2.8 min (bands at 9 k-points) and 3.0 min (bands at 7 k-points) on 16 vCPUs (AMD EPYC).", "PBEsol+U single point, 6 runs (14 atoms, 12 k-points, spin-polarised): 6 to 16 s each on 4 vCPUs (AMD EPYC), summing to 69 s.", "PBEsol+U search for the lowest filling of the orbitals (14 atoms, 12 k-points, spin-polarised, light settings): 1.9 min on 4 vCPUs (AMD EPYC).", "HSE06 single point with band energies (14 atoms, 80 k-points, bands at 9 k-points, spin-polarised): 2.2 h on 16 vCPUs (AMD EPYC).", "Together these used 38 vCPU-hours."]}}